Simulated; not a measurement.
{"formula": "Sc5Ag3", "space_group": "P6_3/mcm", "property": "electric field gradients and quadrupole couplings", "method": {"name": "r²SCAN", "program": "dft", "known_error": "In our tests on 74 crystals, 83 quadrupole couplings of various elements lay typically 10% from the measured ones, and within 25% four times in five, though small ones can be far off."}, "notes": ["The gradients are for atoms at rest. Vzz is the tensor's principal value of largest size. A coupling is the size of eQVzz/h, for the isotope's tabulated quadrupole moment Q (Stone, IAEA, INDC(NDS)-0833, 2021). A site's number counts its element's sites in the structure's order."], "caution": "Some of these results are doubtful; see the notes after them.", "structure": {"cell": {"a": 8.389, "c": 5.605}, "sites": [["Sc", "4d", "1/3", "2/3", 0], ["Sc", "6g", 0.2384, 0, 0.25], ["Ag", "6g", 0.5983, 0, 0.25]], "relaxed_in": "r²SCAN", "starting_structure": "a calculated one from the Alexandria database"}, "values": {"sites": {"Sc1": {"Vzz_1e21_V_per_m2": 4.65, "asymmetry": 0.0, "Vzz_axis": "along c (towards a neighbouring Sc)", "isotope": "45Sc", "quadrupole_coupling_size_MHz": 24.7, "highest_NQR_line_MHz": 5.3}, "Sc2": {"Vzz_1e21_V_per_m2": -2.22, "asymmetry": 0.75, "Vzz_axis": "at right angles to c (towards a neighbouring Ag)", "isotope": "45Sc", "quadrupole_coupling_size_MHz": 11.8, "highest_NQR_line_MHz": 2.38}, "Ag": {"Vzz_1e21_V_per_m2": 4.26, "asymmetry": 0.27}}}, "ground_state": {"method": "r²SCAN", "program": "dft", "energy_above_hull_meV_per_atom": 70, "magnetic_order": "none"}, "notes_on_the_results": {"notes": ["At Ag, a coarser mesh of k-points may change the gradient by up to a quarter, or by 0.04 × 10²¹ V/m² where it is small.", "The remaining notes are on the crystal's structure and ground state.", "Another structure of this formula, one from Alexandria in space group P4/mmm, lies 45 meV per atom below the crystal."]}, "run_times": {"this_property": ["r²SCAN single point with electric field gradients (16 atoms, 768 k-points): 26 s on 16 vCPUs (Intel Xeon).", "r²SCAN single point with electric field gradients (16 atoms, 324 k-points): 56 s on 4 vCPUs (Intel Xeon).", "Together these used 11 vCPU-minutes."]}}